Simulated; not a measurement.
{"formula": "Ni6CuAl5", "space_group": "Immm", "property": "optical response and colour of a metal", "method": {"name": "r²SCAN", "program": "dft", "known_error": "In our tests on 21 metals, its reflectance near 633 nm missed the measured one by 4 percentage points in the median, but by 19 to 28 in copper, TiN and AuAl₂, and in an earlier test by 38 in VN."}, "notes": ["The spectrum is that of independent particles, without local fields or spin–orbit coupling. The free electrons' damping isn't calculated, but taken as 0.1 eV. The transitions between bands are smeared by 0.1 eV, and their lifetimes, which would smooth peaks and dips, are left out.", "A reflectance is a flat surface's at normal incidence, and the colour is that of its mirror reflection in daylight. They and ε are means over polarisations. The film is free-standing and has that mean ε, and the sunlight is AM1.5G. The sphere is far smaller than the wavelength, and a value for a range is a mean over photon energy. The dip is the lowest clear local minimum from 390 to 750 nm, and its place is only rough.", "The lowest plasmon is taken as the first energy at which ε₁ rises through zero with an ε₂ under 2, or under 5 if that zero is sharp. The strongest peak of energy loss can lie far higher. Over 8 eV ε₁ often grazes zero, so the plasmon can be many eV wide, and another zero could have counted. Its energy hasn't been tested against measurement."], "structure": {"cell": {"a": 4.003, "b": 5.773, "c": 12.025}, "sites": [["Ni", "4g", 0, 0.2574, 0], ["Ni", "8l", 0, 0.2466, 0.3314], ["Cu", "2b", 0, 0.5, 0.5], ["Al", "2c", 0.5, 0.5, 0], ["Al", "4i", 0, 0, 0.162], ["Al", "4j", 0.5, 0, 0.3322]], "relaxed_in": "r²SCAN", "starting_structure": "a calculated one from the Alexandria database"}, "values": {"unscreened_plasma_energy_of_free_electrons_eV": 6.11, "least_unscreened_plasma_energy_over_polarisations_eV": 5.71, "polarisation_of_plasmon_and_onset": "none, as they are those of the mean ε", "lowest_plasmon_eV": 17.95, "interband_onset_eV": null, "reflectance_percent": {"450 nm": 36, "550 nm": 43, "633 nm": 48, "650 nm": 50}, "permittivity_at_633_nm": {"ε1": -2.7, "ε2": 9.5}, "dip_in_reflectance": {"wavelength_nm": 450, "reflectance_percent": 36}, "interband_ε2": {"0.5 eV": 42, "0.75 eV": 10, "1 eV": 7.3, "1.25 eV": 7.7, "1.5 eV": 7.9, "2 eV": 9.1, "3 eV": 9.4, "5 eV": 10}, "plasmonic_quality_−ε1/ε2_at_633_nm": 0.29, "colour_CIELAB": {"L*": 72, "a*": 2, "b*": 8, "C*": 8}, "sunlight_absorbed_by_an_opaque_piece_percent": 37, "daylight_through_a_10_nm_film_percent": 43, "width_of_hyperbolic_range_eV": 0.0, "absorption_of_a_small_sphere_in_water_um2_per_um3": {"400 to 700 nm": 24, "700 to 1350 nm": 7.8}, "mean_interband_ε2_from_800_to_2500_nm": 11}, "ground_state": {"method": "r²SCAN", "program": "dft", "energy_above_hull_meV_per_atom": 7, "magnetic_order": "none"}, "notes_on_the_results": {"notes": ["The free electrons' plasma energy is 6.11 eV (6.3 along a, 6.3 along b and 5.7 along c). The mean ε₁ first rises through zero at 2.44 eV, but with an ε₂ of 8.9 that is too damped to count as a plasmon. The lowest zero that is sharp, or has little loss, is the plasmon at 17.95 eV.", "Up to 8 eV, the mean ε₂ of the transitions between bands has local peaks of 10 at 3.2 eV and 12 at 4.8 eV. It is already over 1 at 0.3 eV, the lowest energy that is looked at, so no onset is given. A clear window, in which it stays under 1 just above the plasmon, is looked for only where the plasmon lies under 5 eV.", "At 633 nm, depending on the polarisation, it reflects 47% along a, 51% along b and 47% along c, a contrast of 4 points.", "Between 0.5 and 5 eV, a small sphere of it in water absorbs with its most prominent peak at 3.60 eV, where its cross-section for each volume is 40 μm² per μm³ and ε is 0.01 + 7.3i for the polarisation that absorbs most. By 5 eV that cross-section has risen further, to 47. The sphere's plasmon needs ε₁ near −3.5 and a small ε₂.", "From 3.28 eV to 3.59 eV, ε₁ is negative for one polarisation and positive for another, and that is the widest of several such stretches. But to count as hyperbolic it has to be larger in size than ε₂ in both, and no such range is 0.05 eV wide. Within that stretch it comes nearest at 3.37 eV, where ε is 0.89 + 8.9i along a, −0.96 + 9.7i along b and 0.63 + 9.6i along c."]}, "run_times": {"this_property": ["r²SCAN single point with independent-particle optics (12 atoms, 432 k-points, 150 bands, k·p interpolation between the k-points): 2.7 min on 4 vCPUs (AMD EPYC)."]}}